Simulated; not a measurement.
{"material": "amorphous Ta₂O₅", "defect": "interstitial Au", "method": "These results are calculated by density functional theory, in the hybrid HSE06 unless a key names another functional. The film is modelled by 6 periodic cells, with no surface, which were chosen from 8 for a low energy and a wide gap. First the learned potential PET-MAD-S 1.6 quenched them from the melt at about 70 K/ps, with springs to keep hot anions from pairing. r²SCAN then aged each by keeping whichever of over 100 local disturbances lowered it, and r²SCAN+rVV10 relaxed it to zero stress. Plain r²SCAN then relaxed its atoms once more. Each site is a random hollow of a cell. The film only relaxes about the defect, and isn't melted or annealed with it, so an impurity that was there during growth may be bonded otherwise. The search can move the defect by a bond or more, and to another place at each charge. Our plane-wave PAW DFT code relaxed each charge at fixed volume and spin, first in r²SCAN (500 eV) from distorted starts and from the neighbouring charges' structures, and then in HSE06 (450 eV) from the best of those, at Γ. Spin–orbit coupling and zero-point motion are left out. Charged cells have Kumagai and Oba's correction, and vertical levels that of Gake et al., both in our own code, with the film's dielectric constants from perturbation theory in r²SCAN, at Γ in one to three of its cells.", "known_error": "In our tests, mostly on vacancies, H and main-group guests in oxides and nitrides, a site's thermodynamic level in HSE06 moved by 0.05 eV in VASP at the same structures (root mean square), by 0.2 in a cell four times as large, and by 0.2 with 60% more starts, which moved a mean of six sites by 0.1. Most hardly moved, and a few by 1 eV or more. Those starts moved HSE06's vertical levels by 0.4 eV, and formation energies in both HSE06 and r²SCAN by 0.2, apart from two sites in Si₃N₄. Where we compared them, HSE06's gaps of such cells lay from about 1.5 eV under measured ones (SiO₂ and AlN) to about 1 over (Nb₂O₅), so whether a level near an edge is in a real film's gap isn't settled.", "check_against_measurements": "In HSE06, eleven vertical levels in amorphous oxides were 0.9 eV from measured absorption, photoemission and detrapping energies (root mean square), which misses our bar of 0.6, though an absorption also has the attraction that these leave out. The error in a change was 1.2 eV, against 2.1 for predicting none. HSE06's thermodynamic levels in two silicate glasses failed against redox potentials in melts: under 80% of pairs were in order, and changes were worse than predicting none. A melt compensates each charge and these cells don't, and the errors follow the defect's charge, by about 1 eV for each unit.", "definitions": "A level is the Fermi level at which two relaxed charges are equal in energy, whatever barrier lies between them. A vertical level keeps the atoms of its first charge, and has no attraction between electron and hole. Each method's edges are its own highest filled and lowest empty levels of the same cell with nothing added. They can be tail states, and they and the film's own traps can lie on the miscoordinated atoms that a fast quench leaves. U is the level at which a charge gains an electron less that at which it loses one. It is given only at sites where every carrier is on or beside the defect, and the spin on the Au changes in both steps with no bond between anions made or broken, so its mean needn't be the difference of the mean levels. A carrier counts as spread if under about half of it lies in a sphere of 15 atoms' volume. So small a cell can't hold a shallow, hydrogen-like state. A state with no unpaired electron is spin-restricted. Each method has its own state of each charge, which is the lowest that it found, except that one with a spread carrier has to be 0.7 eV lower to count, and one with a carrier trapped elsewhere 0.5 eV. Charges that weren't tried can be lower, as the film itself can trap further carriers. A bond is any contact within 0.45 Å of the covalent radii's sum that no third atom bridges at over 80°. Formation energies have the Fermi level at the method's own valence edge, and exchange atoms with fcc Au. They leave out what the glass itself gained, where undoing the defect shows a gain. If the Au held all the change, its formal valence would be the charge. An atom's spin or share is that in its Voronoi cell.", "charges_tried": ["+3", "+2", "+1", "0", "−1"], "site": "4 of 6", "place_angstrom": [7.52, 1.31, 6.32], "the_host_cells_atoms_by_number_of_bonds_in_r2scan": {"O": {"2": 60, "3": 15}, "Ta": {"4": 1, "5": 14, "6": 14, "7": 1}}, "structure_before_relaxing_made_from_the_r2scan_host": {"lattice_angstrom": [[11.385, -0.149, 0.019], [-0.15, 11.592, -0.033], [0.018, -0.032, 11.585]], "positions_angstrom": {"O1": [10.08, 2.67, 7.03], "O2": [6.6, 0.81, 3.03], "O3": [1.36, 6.99, 7.25], "O4": [3.78, 0.42, 7.86], "O5": [0.48, 7.33, 9.8], "O6": [8.26, 4.22, 11.68], "O7": [0.49, 2.14, 9.58], "O8": [6.89, 9.37, 9.47], "O9": [7.6, 3.61, 7.08], "O10": [2.51, 10.36, 0.51], "O11": [4.69, 9.65, 7.81], "O12": [7.02, 8.35, 1.96], "O13": [11.04, 9.82, 5.12], "O14": [7.84, -1.3, 3.63], "O15": [6.18, 9.3, 5.57], "O16": [6.3, 3.47, 1.63], "O17": [4.39, 12.11, 4.33], "O18": [3.3, 6.65, 11.03], "O19": [7.62, 5.57, 5.23], "O20": [2.9, 8.93, 9.8], "O21": [3.16, 3.26, 3.51], "O22": [10.96, 4.2, 2.57], "O23": [5.86, 11.61, 6.14], "O24": [5.0, 9.76, 3.15], "O25": [5.49, 5.91, 6.39], "O26": [0.71, 3.21, 4.6], "O27": [2.99, 5.38, 8.45], "O28": [10.39, 6.23, 0.28], "O29": [1.05, 8.03, 0.74], "O30": [7.23, 1.32, 10.94], "O31": [9.91, 0.61, 10.91], "O32": [1.83, 5.92, 3.08], "O33": [3.13, 7.97, 2.15], "O34": [2.7, 1.44, 5.53], "O35": [10.83, 11.57, 8.2], "O36": [8.93, 3.02, 9.53], "O37": [5.44, 6.15, 1.56], "O38": [9.92, 4.56, 5.12], "O39": [10.57, 9.06, 7.38], "O40": [4.81, 8.71, 12.05], "O41": [4.74, -0.13, -0.85], "O42": [8.76, 2.34, 4.22], "O43": [1.4, 4.73, 10.34], "O44": [5.26, 4.44, 10.68], "O45": [5.44, 7.28, 4.06], "O46": [7.19, 8.03, 7.38], "O47": [10.53, 6.99, 5.65], "O48": [8.61, 5.39, 2.57], "O49": [8.7, 2.24, 1.59], "O50": [7.46, 10.57, 0.38], "O51": [10.63, 3.26, 0.09], "O52": [1.69, 3.47, 1.33], "O53": [5.51, 6.9, 9.08], "O54": [4.97, 2.94, 6.67], "O55": [10.93, 4.89, 8.23], "O56": [8.29, 5.77, 8.56], "O57": [1.56, 8.15, 4.63], "O58": [6.59, 11.63, 8.61], "O59": [1.82, 9.71, 7.11], "O60": [1.99, 11.42, 9.68], "O61": [3.05, 2.33, 10.8], "O62": [9.18, 7.98, 10.01], "O63": [1.12, 0.97, 0.16], "O64": [9.67, 8.7, 1.1], "O65": [7.14, 6.5, 11.04], "O66": [0.72, 9.73, 2.76], "O67": [3.63, 1.03, 1.75], "O68": [6.24, 3.42, 4.28], "O69": [1.26, 0.86, 3.19], "O70": [10.63, 0.6, 5.22], "O71": [8.32, 10.63, 6.8], "O72": [10.82, 6.96, 3.08], "O73": [11.19, 9.85, 10.6], "O74": [8.25, 7.74, 4.51], "O75": [9.77, 11.05, 2.4], "Ta76": [10.14, 10.75, 6.67], "Ta77": [4.39, 1.2, 6.33], "Ta78": [9.17, 4.08, 8.09], "Ta79": [6.02, 10.81, 4.24], "Ta80": [3.07, 0.58, 0.01], "Ta81": [1.41, 4.15, 3.03], "Ta82": [7.3, 2.46, 2.95], "Ta83": [11.18, 10.98, 3.55], "Ta84": [1.27, 3.03, 11.06], "Ta85": [6.26, 4.25, 5.96], "Ta86": [4.24, 5.78, 9.75], "Ta87": [8.92, 2.14, 11.29], "Ta88": [6.42, 4.98, 0.48], "Ta89": [9.8, 4.78, 1.17], "Ta90": [3.02, 1.44, 3.56], "Ta91": [6.43, 11.18, 10.41], "Ta92": [1.08, 5.91, 8.8], "Ta93": [5.16, 7.96, 2.25], "Ta94": [10.33, 2.7, 5.2], "Ta95": [8.29, 9.75, 1.81], "Ta96": [1.19, 7.81, 2.8], "Ta97": [0.49, 8.29, 6.22], "Ta98": [10.72, 8.1, 11.14], "Ta99": [2.96, 10.22, 8.42], "Ta100": [6.54, 9.98, 7.49], "Ta101": [7.51, 7.32, 9.38], "Ta102": [2.94, 8.55, 11.71], "Ta103": [0.22, 0.26, 10.04], "Ta104": [6.63, 7.31, 5.51], "Ta105": [9.4, 6.22, 4.26], "Au106": [7.52, 1.31, 6.32]}}, "gap_in_hse06_ev": 5.05, "gap_in_r2scan_ev": 3.94, "levels": [{"charges": "+3/+2", "above_valence_edge_in_hse06_ev": 1.72, "below_conduction_edge_in_hse06_ev": 3.33, "above_valence_edge_in_r2scan_ev": 1.04}, {"charges": "+2/+1", "above_valence_edge_in_hse06_ev": 0.95, "below_conduction_edge_in_hse06_ev": 4.1, "above_valence_edge_in_r2scan_ev": 0.28}, {"charges": "+1/0", "above_valence_edge_in_hse06_ev": 4.12, "below_conduction_edge_in_hse06_ev": 0.93, "above_valence_edge_in_r2scan_ev": 3.35}, {"charges": "0/−1", "above_valence_edge_in_hse06_ev": 3.25, "below_conduction_edge_in_hse06_ev": 1.81, "above_valence_edge_in_r2scan_ev": 2.34}, {"charges": "+3/+1", "above_valence_edge_in_hse06_ev": 1.33, "below_conduction_edge_in_hse06_ev": 3.72, "above_valence_edge_in_r2scan_ev": 0.66}, {"charges": "+1/−1", "above_valence_edge_in_hse06_ev": 3.68, "below_conduction_edge_in_hse06_ev": 1.37, "above_valence_edge_in_r2scan_ev": 2.85}], "vertical_levels": [{"from_charge": "+3", "to_charge": "+2", "above_valence_edge_in_hse06_ev": 3.27, "below_conduction_edge_in_hse06_ev": 1.78}, {"from_charge": "+2", "to_charge": "+3", "above_valence_edge_in_hse06_ev": -0.02, "below_conduction_edge_in_hse06_ev": 5.07, "notes_on_hse06": ["Here it lies within the valence band."]}, {"from_charge": "+2", "to_charge": "+1", "above_valence_edge_in_hse06_ev": 2.94, "below_conduction_edge_in_hse06_ev": 2.11}, {"from_charge": "+1", "to_charge": "+2", "above_valence_edge_in_hse06_ev": -0.1, "below_conduction_edge_in_hse06_ev": 5.15, "notes_on_hse06": ["Here it lies within the valence band."]}, {"from_charge": "0", "to_charge": "+1", "above_valence_edge_in_hse06_ev": 2.38, "below_conduction_edge_in_hse06_ev": 2.67}, {"from_charge": "0", "to_charge": "−1", "above_valence_edge_in_hse06_ev": 4.76, "below_conduction_edge_in_hse06_ev": 0.29}, {"from_charge": "−1", "to_charge": "0", "above_valence_edge_in_hse06_ev": 1.71, "below_conduction_edge_in_hse06_ev": 3.34}], "u_by_charge_in_hse06_ev": {"+2": -0.77, "+1": 3.18, "0": -0.88}, "states_in_hse06": [{"charge": "+3", "unpaired_electrons": 0, "carriers": "on or beside the defect", "lowest_of_the_charges_tried_at_fermi_levels": "below 1.33 eV", "formation_energy_in_r2scan_ev": -2.15, "correction_included_in_hse06_ev": 1.36, "bonds_of_the_added_Au": "O at 1.95, O at 1.99, O at 2.02, O at 2.03 Å", "other_minima": [{"uncorrected_energy_over_this_in_hse06_ev": 0.92, "unpaired_electrons": 2, "carriers": "some trapped elsewhere in the film"}], "unpaired_electrons_tried_in_either_method": [0, 2], "starts": {"HSE06": 2, "r²SCAN": 19}, "largest_force_ev_per_angstrom": 0.021, "relaxed_positions_of_atoms_that_moved_over_0.15_angstrom": {"O1": [9.85, 2.15, 7.28], "O2": [6.62, 0.93, 3.14], "O3": [1.02, 6.66, 7.19], "O4": [3.65, 0.3, 7.75], "O6": [8.25, 4.16, 11.52], "O19": [7.73, 5.66, 5.15], "O22": [10.82, 4.35, 2.6], "O26": [0.49, 3.27, 4.63], "O31": [9.88, 0.65, 10.76], "O35": [11.13, 11.36, 8.15], "O36": [8.57, 2.75, 9.25], "O38": [9.91, 4.27, 6.16], "O39": [10.33, 8.88, 7.24], "O42": [8.89, 2.57, 4.17], "O43": [1.53, 4.7, 10.45], "O47": [10.42, 6.81, 5.46], "O48": [8.5, 5.44, 2.38], "O52": [1.49, 3.36, 1.39], "O55": [10.88, 4.65, 8.67], "O57": [1.47, 7.97, 4.66], "O59": [1.69, 9.4, 7.23], "O66": [0.89, 9.73, 2.84], "O68": [6.34, 3.53, 4.24], "O71": [8.35, 10.98, 6.99], "O72": [10.75, 7.08, 2.95], "O74": [8.26, 7.91, 4.29], "O75": [9.85, 10.92, 2.48], "Ta76": [10.25, 10.65, 6.72], "Ta78": [9.2, 4.18, 7.91], "Ta91": [6.44, 11.09, 10.54], "Ta94": [10.28, 2.53, 5.36], "Ta97": [0.39, 8.08, 6.19], "Ta105": [9.26, 6.43, 4.01], "Au106": [8.4, 1.12, 8.07]}}, {"charge": "+2", "unpaired_electrons": 1, "carriers": "on or beside the defect", "formation_energy_in_r2scan_ev": -1.12, "correction_included_in_hse06_ev": 0.82, "bonds_of_the_added_Au": "O at 2.03, O at 2.04, O at 2.28, O at 2.46 Å", "atoms_with_most_spin": [{"atom": "Au106", "spin": 0.56}, {"atom": "O71", "spin": 0.16, "from_the_added_atom_angstrom": 2.3, "bonds": "Ta at 1.88, Ta at 2.13, Au at 2.28 Å"}], "unpaired_electrons_tried_in_either_method": [1], "starts": {"HSE06": 2, "r²SCAN": 22}, "largest_force_ev_per_angstrom": 0.04, "relaxed_positions_of_atoms_that_moved_over_0.15_angstrom": {"O1": [9.83, 2.38, 7.1], "O9": [7.43, 3.68, 7.12], "O26": [0.6, 3.31, 4.68], "O31": [9.89, 0.71, 10.76], "O34": [2.65, 1.27, 5.48], "O35": [11.01, 11.48, 8.18], "O36": [8.87, 3.15, 9.32], "O38": [9.73, 4.46, 5.75], "O42": [8.93, 2.47, 4.04], "O48": [8.65, 5.29, 2.7], "O49": [8.66, 2.29, 1.44], "O54": [4.85, 2.94, 6.56], "O55": [11.02, 4.76, 8.22], "O56": [8.38, 5.89, 8.42], "O71": [8.36, 10.77, 6.88], "Ta78": [9.2, 4.31, 7.81], "Ta87": [8.94, 2.29, 11.12], "Au106": [8.32, 1.24, 7.87]}}, {"charge": "+1", "unpaired_electrons": 0, "carriers": "on or beside the defect", "lowest_of_the_charges_tried_at_fermi_levels": "above 1.33 eV and below 3.68 eV", "formation_energy_in_r2scan_ev": -0.84, "correction_included_in_hse06_ev": 0.33, "bonds_of_the_added_Au": "O at 2.02, O at 2.07, Ta at 3.03 Å", "unpaired_electrons_tried_in_either_method": [0, 2], "starts": {"HSE06": 1, "r²SCAN": 21}, "largest_force_ev_per_angstrom": 0.012, "relaxed_positions_of_atoms_that_moved_over_0.15_angstrom": {"O1": [10.19, 2.81, 7.02], "O2": [6.48, 0.72, 3.01], "O3": [1.22, 6.85, 7.14], "O4": [3.69, 0.31, 7.57], "O16": [6.4, 3.63, 1.97], "O17": [4.31, 11.99, 4.38], "O19": [7.44, 5.41, 4.99], "O21": [3.14, 3.32, 3.35], "O27": [3.0, 5.57, 8.49], "O28": [10.44, 6.24, 0.13], "O34": [2.96, 1.89, 5.49], "O38": [9.86, 4.56, 4.95], "O44": [5.34, 4.49, 10.99], "O48": [8.57, 5.56, 2.38], "O49": [8.57, 2.05, 1.65], "O53": [5.56, 6.75, 9.24], "O54": [5.07, 2.95, 7.14], "O55": [10.93, 4.9, 8.43], "O59": [1.8, 9.55, 7.14], "O65": [7.27, 6.5, 11.15], "O68": [6.0, 2.91, 4.64], "O69": [1.38, 0.82, 3.32], "Ta77": [4.53, 1.28, 6.29], "Ta82": [7.25, 2.34, 3.06], "Ta86": [4.26, 5.67, 9.87], "Ta88": [6.53, 5.08, 0.7], "Au106": [4.1, 2.78, 8.96]}}, {"charge": "0", "unpaired_electrons": 1, "carriers": "on or beside the defect", "formation_energy_in_r2scan_ev": 2.52, "bonds_of_the_added_Au": "O at 2.25, Ta at 2.73 Å", "atoms_with_most_spin": [{"atom": "Au106", "spin": 0.49}, {"atom": "Ta86", "spin": 0.14, "from_the_added_atom_angstrom": 2.7, "bonds": "O at 1.81, O at 1.85, O at 1.88, O at 1.98, Au at 2.73 Å"}], "unpaired_electrons_tried_in_either_method": [1], "starts": {"HSE06": 1, "r²SCAN": 24}, "largest_force_ev_per_angstrom": 0.043, "relaxed_positions_of_atoms_that_moved_over_0.15_angstrom": {"O3": [1.07, 6.85, 7.14], "O27": [2.96, 5.82, 8.42], "O37": [5.5, 6.2, 1.75], "O38": [9.91, 4.59, 4.97], "O43": [1.52, 4.68, 10.24], "O44": [5.37, 4.61, 10.98], "O47": [10.39, 7.08, 5.55], "O48": [8.59, 5.46, 2.41], "O53": [5.6, 6.77, 9.18], "O55": [10.89, 4.88, 8.43], "O59": [1.81, 9.57, 7.16], "O65": [7.29, 6.58, 11.13], "Ta88": [6.57, 5.11, 0.67], "Au106": [4.17, 3.09, 8.99]}}, {"charge": "−1", "unpaired_electrons": 0, "carriers": "on or beside the defect", "lowest_of_the_charges_tried_at_fermi_levels": "above 3.68 eV", "formation_energy_in_r2scan_ev": 4.86, "correction_included_in_hse06_ev": -0.2, "bonds_of_the_added_Au": "Ta at 2.68, Ta at 2.76 Å", "unpaired_electrons_tried_in_either_method": [0], "starts": {"HSE06": 2, "r²SCAN": 21}, "largest_force_ev_per_angstrom": 0.041, "relaxed_positions_of_atoms_that_moved_over_0.15_angstrom": {"O1": [10.28, 2.73, 7.07], "O2": [6.57, 0.92, 3.26], "O9": [7.85, 3.53, 6.91], "O17": [4.27, 11.94, 4.29], "O19": [7.7, 5.65, 5.42], "O34": [2.57, 1.27, 5.44], "O37": [5.53, 6.18, 1.76], "O42": [8.91, 2.32, 4.18], "O44": [5.04, 4.57, 11.13], "O54": [4.86, 2.84, 6.19], "O68": [6.48, 3.58, 4.38], "Ta77": [4.28, 1.1, 6.23], "Ta85": [6.29, 4.25, 6.14], "Ta86": [4.33, 5.7, 9.65], "Ta88": [6.42, 5.02, 0.64], "Ta102": [2.95, 8.41, 11.65], "Au106": [5.67, 3.56, 8.74]}}]}